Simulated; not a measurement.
{"formula": "SrAu6Ge3", "space_group": "R3", "property": "electric field gradients and quadrupole couplings", "method": {"name": "r²SCAN", "program": "dft", "known_error": "These runs use's own PAW data, which differ from the ground state's."}, "notes": ["The gradients are for atoms at rest. Vzz is the tensor's principal value of largest size. A coupling is the size of eQVzz/h, for the isotope's tabulated quadrupole moment Q (Stone, IAEA, INDC(NDS)-0833, 2021). A site's number counts its element's sites in the structure's order.", "Spin–orbit coupling is left out, which can move the gradients at and beside Au. In our tests it moved some heavy elements' by next to nothing, and Bi's in Bi₂Se₃ by over half."], "caution": "Some of these results are doubtful; see the notes after them.", "values": {"sites": {"Sr": {"Vzz_1e21_V_per_m2": -2.77, "asymmetry": 0.0, "isotope": "87Sr", "quadrupole_coupling_size_MHz": 20.4, "highest_NQR_line_MHz": 3.4}, "Au1": {"Vzz_1e21_V_per_m2": 15.9, "asymmetry": 0.9, "Vzz_axis": "at 71° to its shortest bond (to Ge)", "isotope": "197Au", "quadrupole_coupling_size_MHz": 210, "highest_NQR_line_MHz": 119}, "Au2": {"Vzz_1e21_V_per_m2": 25.8, "asymmetry": 0.76, "Vzz_axis": "at 81° to its shortest bond (to Ge)", "isotope": "197Au", "quadrupole_coupling_size_MHz": 342, "highest_NQR_line_MHz": 187}, "Ge1": {"Vzz_1e21_V_per_m2": 5.27, "asymmetry": 0.0, "isotope": "73Ge", "quadrupole_coupling_size_MHz": 25.0, "highest_NQR_line_MHz": 4.16}, "Ge2": {"Vzz_1e21_V_per_m2": 7.44, "asymmetry": 0.0, "isotope": "73Ge", "quadrupole_coupling_size_MHz": 35.3, "highest_NQR_line_MHz": 5.88}, "Ge3": {"Vzz_1e21_V_per_m2": -6.61, "asymmetry": 0.0, "isotope": "73Ge", "quadrupole_coupling_size_MHz": 31.3, "highest_NQR_line_MHz": 5.22}}}, "structure": {"cell": {"a": 6.769, "c": 16.288}, "sites": [["Sr", "3a", 0, 0, 0], ["Au", "9b", 0.0107, 0.2592, 0.1731], ["Au", "9b", 0.1507, 0.3868, 0.3528], ["Ge", "3a", 0, 0, 0.2959], ["Ge", "3a", 0, 0, 0.5456], ["Ge", "3a", 0, 0, 0.8096]], "relaxed_in": "r²SCAN", "starting_structure": "a calculated one from the Alexandria database"}, "ground_state": {"method": "r²SCAN", "program": "dft", "energy_above_hull_meV_per_atom": 100, "magnetic_order": "none"}, "notes_on_the_results": {"notes": ["By Löwdin's projections in the DFT code, Au1's d orbitals hold 9.64 electrons, and dxy + dx²−y² − (dxz + dyz)/2 − dz² is −0.05, with z along the axis of Vzz; Au2's d orbitals hold 9.63 electrons, and dxy + dx²−y² − (dxz + dyz)/2 − dz² is −0.08, with z along the axis of Vzz. These counts move charge from anions to cations, so they compare only between sites with like neighbours, and to about 0.03 electron. A positive imbalance makes Vzz more positive, but uneven p orbitals, which aren't counted, often outweigh it.", "The gradient at Au1 and Au2 is less sure than the known error says. Those of linear gold(I) were 11 to 38% too small, and those of square-planar gold(III) up to 1.9 mm/s off, most of all where the measured one is near zero.", "At Sr, Ge1, Ge2 and Ge3, a coarser mesh of k-points may change the gradient by up to a quarter, or by 0.04 × 10²¹ V/m² where it is small.", "Where the asymmetry is near 1, Vzz's sign and axis say little."]}, "run_times": {"this_property": ["r²SCAN single point with electric field gradients (10 atoms, 12×12×12 k-mesh): 55 s on 16 vCPUs (Intel Xeon).", "r²SCAN single point with electric field gradients on a coarser k-mesh as a check (10 atoms, 10×10×10 k-mesh): 2.5 min on 4 vCPUs (Intel Xeon).", "r²SCAN single point (10 atoms, 432 k-points): 25 s on 16 vCPUs (Intel Xeon).", "Together these used 31 vCPU-minutes."]}}